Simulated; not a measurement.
{"formula": "MoO3", "space_group": "Pnma", "property": "a calculation that gave no result", "of": "the optical frequencies, with the atoms that move in each", "method": {"name": "lattice dynamics at Γ, starting from the crystal as relaxed in rVV10", "program": "VASP 6.6.1", "in_general": "The harmonic frequencies at the zone centre of the primitive cell are calculated in the ground state's own method and magnetic order, for a metal or an insulator. They leave out the longitudinal shift, anharmonicity and the rest of the zone, so they can't show that a crystal is stable. Against 15 or more crystals' measurements, r²SCAN's and HSE06's highest frequency was typically 2 or 3% off, more if soft. Our DFT code gives the force constants, or VASP the forces on displaced atoms, from which our own scripts take them. The scripts impose the crystal's symmetry and the acoustic sum rule, and find the modes."}, "notes": ["Its times may leave out other runs that it had begun."], "structure": {"cell": {"a": 14.105, "b": 3.722, "c": 3.94}, "sites": [["Mo", "4c", 0.1052, 0.25, 0.0738], ["O", "4c", 0.0889, 0.25, 0.5197], ["O", "4c", 0.2247, 0.25, 0.0336], ["O", "4c", 0.4335, 0.25, 0.499]], "relaxed_in": "rVV10", "starting_structure": "a measured one from the Crystallography Open Database"}, "notes_on_the_results": {"notes": ["VASP's energy converged, but its forces still moved by over 0.0005 eV/Å between restarts, which our script counted as an unconverged SCF. That test of ours is probably too strict here."]}, "run_times": {"this_calculation": ["VASP, rVV10 forces in one displaced cell for Γ phonons, 3 runs (16 atoms, 72 k-points): 3.0 to 4.1 min each on 16 vCPUs (AMD EPYC), summing to 10 min.", "VASP, rVV10 forces in one displaced cell for Γ phonons, with its SCF unconverged (16 atoms, 72 k-points): 4.3 min on 16 vCPUs (Intel Xeon).", "Together these used 3.9 vCPU-hours."]}}